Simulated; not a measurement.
{"formula": "Cs2TeCl6", "space_group": "Fm-3m", "property": "spin–orbit splittings at the band edges", "method": {"name": "r²SCAN with spin–orbit coupling", "program": "dft", "known_error": "In our tests on 11 semiconductors with no atom heavier than tellurium, r²SCAN's split-off energies were typically 5% under the measured ones (in Carrier and Wei, arXiv:cond-mat/0403409), while its gaps are usually too narrow, and its spin splittings have had only one test against measurement (Sakano et al., arXiv:1205.3005)."}, "notes": ["The bands, and so the gap, were made self-consistent with spin–orbit coupling, with no atom moved.", "The crystal has an inversion, which with time reversal keeps every level twofold, so no band's spins are split.", "The remaining notes are on the crystal's structure and ground state.", "The gap of a halide in r²SCAN+rVV10 is typically 25 to 35% too narrow, by our tests.", "With spin–orbit coupling a gap in r²SCAN+rVV10 is usually too narrow, so it needn't be nearer the real one than the gap without."], "values": {"r²SCAN_gap_without_the_coupling_eV": 2.78, "r²SCAN_gap_with_the_coupling_eV": 2.66, "valence_top_at": "W", "conduction_bottom_at": "L", "valence_spin_splitting_meV": 0, "valence_spin_splitting_coefficient_α_eV_Å": 0, "conduction_spin_splitting_meV": 0, "conduction_spin_splitting_coefficient_α_eV_Å": 0}, "measured": ["Measured: optical gap 3.15 eV (powder, 300 K, UV-vis absorption).", "Measured: optical gap 2.51 eV (powder, optical absorption edge)."], "structure": {"cell": {"a": 10.37}, "sites": [["Cs", "8c", 0.25, 0.25, 0.25], ["Te", "4a", 0, 0, 0], ["Cl", "24e", 0.2462, 0, 0]], "relaxed_in": "r²SCAN+rVV10", "starting_structure": "a measured one from the Crystallography Open Database"}, "ground_state": {"method": "r²SCAN+rVV10", "program": "dft", "energy_above_hull_meV_per_atom": 0, "magnetic_order": "none"}, "notes_on_the_results": {"notes": ["Without the coupling, the conduction edge at L has three levels within 983 meV. With it, the second pair of levels there lies 975 meV higher than the first, and the third 1.31 eV higher. The closest fit to one threefold level has a split-off energy of 655 meV. That doesn't count as a value, since levels so far apart may be unrelated, and fit by chance.", "Without the coupling, the valence edge isn't a threefold level that lies clear of the other bands, so it gets no split-off energy."]}, "run_times": {"this_property": ["r²SCAN single point, 2 runs (9 atoms): 7 s (5×5×5 k-mesh) and 8 s (4×4×4 k-mesh) on 4 vCPUs (AMD EPYC).", "r²SCAN single point with band energies, 2 runs (9 atoms, 4×4×4 k-mesh): 6 s (bands at 22 k-points) and 8 s (bands at 13 k-points) on 4 vCPUs (AMD EPYC).", "r²SCAN+SOC single point with band energies (9 atoms, 4×4×4 k-mesh, with a search for the band edges over many further k-points): 10 s on 16 vCPUs (AMD EPYC).", "Together these used 4.6 vCPU-minutes."]}}